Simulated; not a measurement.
{"formula": "MgCdTe2", "space_group": "P-4m2", "property": "effective masses", "method": {"name": "r²SCAN+rVV10 without spin–orbit coupling or phonons, as the bare bands' conductivity masses, averaged over each edge's carriers at 300 K", "program": "The DFT code and BoltzTraP2 26.3.1", "known_error": "In our tests against HSE06 with spin–orbit coupling, r²SCAN's mean masses were 8% off for the electrons of 12 semiconductors and 13% off for the holes of nine, which were mostly too light."}, "notes": ["A carrier's mass is the harmonic mean over directions.", "The distance to the next band is the least at one k-point, among the states within 0.1 eV of the edge.", "Spin–orbit coupling on its heavy atoms can change the masses markedly.", "Spin–orbit coupling splits a degenerate valence top, and can make the holes' density-of-states mass lighter.", "The remaining notes are on the crystal's structure and ground state.", "The gap in r²SCAN+rVV10 is typically 20 to 30% too narrow, by our tests.", "With spin–orbit coupling a gap in r²SCAN+rVV10 is usually too narrow, so it needn't be nearer the real one than the gap without."], "structure": {"cell": {"a": 4.589, "c": 6.454}, "sites": [["Mg", "1a", 0, 0, 0], ["Cd", "1c", 0.5, 0.5, 0.5], ["Te", "2g", 0, 0.5, 0.2445]], "relaxed_in": "r²SCAN+rVV10", "starting_structure": "a calculated one from the Materials Project"}, "values": {"electron_mass_mₑ": 0.16, "electron_masses_by_direction_mₑ": {"in the ab plane": 0.16, "along c": 0.18}, "electron_density_of_states_mass_mₑ": 0.16, "effective_density_of_conduction_states_at_300_K_per_cm3": 1.6e+18, "conduction_bottom_at": "Γ", "distance_to_the_next_conduction_band_eV": 0.98, "hole_mass_mₑ": 0.77, "hole_masses_by_direction_mₑ": {"in the ab plane": 0.75, "along c": 0.8}, "hole_density_of_states_mass_mₑ": 1.8, "effective_density_of_valence_states_at_300_K_per_cm3": 6.2e+19, "valence_top_at": "Γ", "distance_to_the_next_valence_band_eV": 0.0}, "ground_state": {"method": "r²SCAN+rVV10", "program": "dft", "energy_above_hull_meV_per_atom": 3, "magnetic_order": "none"}, "notes_on_the_results": {"notes": ["Two bands meet at the valence top."]}, "run_times": {"this_property": ["r²SCAN+rVV10 single point with band energies, 4 runs (4 atoms, 64 k-points): from 10 s (bands at 50 k-points) to 15 s (bands at 254 k-points) on 4 vCPUs (AMD EPYC), summing to 50 s.", "r²SCAN+rVV10 single point with band energies, 2 runs (4 atoms, 64 k-points, bands at 320 k-points): 6 to 7 s each on 16 vCPUs (AMD EPYC).", "BoltzTraP2, band interpolation and Boltzmann transport (4 atoms, 4 bands, 687 irreducible k-points): 28 s on 4 vCPUs (AMD EPYC).", "Together these used 8.7 vCPU-minutes."]}}